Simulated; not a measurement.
{"formula": "TiSn3O8", "space_group": "Immm", "property": "dielectric response", "method": {"name": "r²SCAN perturbation theory, at 0 K", "program": "dft", "known_error": "In our tests against measurements, in r²SCAN, electronic permittivities under 5, in transition metals' compounds, were typically 10% off (4 crystals), and static ones under 20 were 4% off (85, mostly measured at room temperature)."}, "notes": ["The indices and the reflectance, at normal incidence, hold well below the gap and above the vibrations, and the polarisability is by Clausius and Mossotti's relation. A single permittivity is a mean over directions, and the single index and the reflectance follow from the mean electronic permittivity. The principal indices are listed lowest first, and the birefringence is their spread.", "Tensors have x along a and y in the plane of a and b, and a Born tensor is that of the atom at its site's listed position, with a row for each direction of the field. An element's sites are numbered in the structure's order.", "The listed frequencies are harmonic, at Γ and transverse, with each degenerate set given once. Stability away from Γ wasn't calculated.", "The values leave out spin–orbit coupling.", "The remaining notes are on the crystal's structure and ground state.", "The gap in r²SCAN is typically 20 to 30% too narrow, by our tests."], "structure": {"cell": {"a": 6.291, "b": 6.669, "c": 6.681}, "sites": [["Ti", "2a", 0, 0, 0], ["Sn", "2b", 0, 0.5, 0.5], ["Sn", "4f", 0.2492, 0.5, 0], ["O", "4g", 0, 0.2997, 0], ["O", "4h", 0, 0.1964, 0.5], ["O", "8m", 0.2392, 0, 0.1906]], "relaxed_in": "r²SCAN", "starting_structure": "an ordered model of a disordered alloy, made by putting other elements into a structure from the Materials Project or the Crystallography Open Database and relaxing it with the learned potential PET-OMat"}, "values": {"static_permittivity": 20.0, "electronic_permittivity": 4.66, "ionic_permittivity": 15.3, "refractive_index": 2.16, "principal_refractive_indices": [2.083, 2.139, 2.252], "birefringence": 0.169, "reflectance_below_the_gap": 0.135, "electronic_polarisability_Å3_per_formula_unit": 18.4, "static_permittivity_tensor": [[18.6, 0, 0], [0, 22.5, 0], [0, 0, 18.7]], "electronic_permittivity_tensor": [[5.07, 0, 0], [0, 4.57, 0], [0, 0, 4.34]], "born_charges_e": [{"site": "Ti", "mean": 5.82, "tensor": [[6.53, 0, 0], [0, 6.07, 0], [0, 0, 4.86]]}, {"site": "Sn1", "mean": 4.32, "tensor": [[5.39, 0, 0], [0, 4.5, 0], [0, 0, 3.06]]}, {"site": "Sn2", "mean": 4.56, "tensor": [[4.48, 0, 0], [0, 4.21, 0], [0, 0, 4.99]]}, {"site": "O1", "mean": -2.55, "tensor": [[-2.28, 0, 0], [0, -3.99, 0], [0, 0, -1.39]]}, {"site": "O2", "mean": -2.12, "tensor": [[-2.22, 0, 0], [0, -2.77, 0], [0, 0, -1.36]]}, {"site": "O3", "mean": -2.48, "tensor": [[-2.97, 0, -0.69], [0, -1.37, 0], [-0.62, 0, -3.1]]}], "infrared_active_frequencies_cm-1": [109, 146, 214, 230, 247, 249, 302, 327, 373, 382, 476, 488, 513, 547, 562, 632, 687], "permittivity_that_each_adds": [0.21, 0.66, 1.29, 2.41, 2.43, 2.25, 0.62, 0.0, 0.47, 3.27, 0.35, 0.23, 0.03, 0.07, 0.64, 0.36, 0.01], "other_optical_frequencies_cm-1": [106, 129, 197, 252, 265, 286, 315, 393, 419, 477, 494, 553, 582, 605, 733, 772], "highest_polar_longitudinal_frequency_cm-1": 774}, "ground_state": {"method": "r²SCAN", "program": "dft", "energy_above_hull_meV_per_atom": 28, "magnetic_order": "none"}, "notes_on_the_results": {"notes": ["Of the 15.3 that the ions add to the mean permittivity, 3.27 comes from the vibration at 382 cm⁻¹ (kinetic energy 54% O and 40% Ti), 2.43 from that at 247 cm⁻¹ (84% O and 13% Sn) and 2.41 from that at 230 cm⁻¹ (45% Sn, 38% Ti and 17% O). The lowest vibration that adds 0.1 or more is at 109 cm⁻¹ (53% Sn, 28% Ti and 19% O), and adds 0.21. The polar vibrations' mean frequency, weighted by what each adds and taken over inverse squares, is 254 cm⁻¹.", "The lowest optical vibration's kinetic energy is 81% Sn and 19% O, and the highest one's 100% O.", "The structure's symmetry forbids piezoelectricity."]}, "run_times": {"this_property": ["r²SCAN DFPT Γ-point phonons, permittivity and Born charges with their ground state (12 atoms, 108 k-points, 108-point k-mesh for the density and further k-points of its own for the field's response): 29 s on 16 vCPUs (Intel Xeon)."]}}